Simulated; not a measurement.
{"formula": "YNi2Cu10", "space_group": "Fmmm", "property": "Bader charges", "method": {"name": "r²SCAN, with Bader's analysis of the density", "program": "our DFT code", "known_error": "In our tests on over 100 crystals, our DFT code's and VASP's mean charges of an element differed by 0.01 e in the median, and by about 0.3 e at most, in perchlorates, where our DFT code's match a calculation with all the electrons."}, "notes": ["Sites are numbered by element in the order of the structure's list, and are given only where an element's atoms differ by 0.05 e or more.", "A Bader charge is not an oxidation state: in a salt it's usually smaller, and in an alloy it also counts how the atoms share the space.", "Our own script averages the atoms' charges, and gives any maximum of the density on a bond between two like atoms of a non-metal or metalloid to those atoms.", "Electrons between the atoms, as in an electride, count as an atom's unless the density has a maximum there."], "values": {"mean_charges_e": {"Y": 1.78, "Ni": -0.26, "Cu": -0.13}, "charges_of_unlike_sites_e": {"Cu1": -0.18, "Cu2": -0.19, "Cu3": -0.04}, "mean_basin_volumes_Å3": {"Y": 14.3, "Ni": 12.1, "Cu": 12.6}}, "structure": {"cell": {"a": 4.764, "b": 11.693, "c": 11.831}, "sites": [["Y", "4a", 0, 0, 0], ["Ni", "8e", 0.25, 0.25, 0], ["Cu", "8d", 0.25, 0, 0.25], ["Cu", "16m", 0, 0.1123, 0.3889], ["Cu", "16m", 0, 0.1792, 0.1749]], "relaxed_in": "r²SCAN", "starting_structure": "a calculated one from the Alexandria database"}, "ground_state": {"method": "r²SCAN", "program": "our DFT code", "energy_above_hull_meV_per_atom": 27, "magnetic_order": "none"}, "run_times": {"this_property": ["Our DFT code, r²SCAN single point with Bader charges (13 atoms, 648 k-points): 24 s on 16 vCPUs (AMD EPYC)."]}}